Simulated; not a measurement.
{"formula": "Ni3B7O13Cl", "space_group": "F-43c", "property": "surface energy and band edges", "of": {"face": "(1 0 0)", "terminations": ["2 O, with Ni2BCl at 0.84 Å beneath it as cut", "2 O, with 2 B at 0.21 Å beneath it as cut"]}, "method": {"name": "r²SCAN+U (U = 2.4 eV on Ni) on a slab", "program": "dft"}, "notes": ["The cut breaks 5.6 B–O (1.43 Å), 5.6 Ni–O (2.01 Å) and 2.8 Ni–Cl (3.00 Å) bonds per nm², for the two new faces together.", "The slab's two sides differ, so its energy and stress are their means, and any pair of numbers is in the order of the terminations.", "With a U, the d or f electrons at a face may have several states, and no other was sought.", "The slab is bare and stoichiometric. A learned potential (PET-OMat) chose its cut.", "The remaining notes are on the crystal's structure and ground state.", "In our tests on oxides of divalent Mn or Ni, the gap in r²SCAN with a U was mostly too narrow, by up to 1.8 eV.", "r²SCAN+U can choose the wrong magnetic order, or give one to a crystal that really has none."], "caution": "Some of these results are doubtful; see the notes after them.", "values": {"mean_surface_energy_J_per_m2": null, "ionisation_energy_eV": null, "electron_affinity_eV": null}, "structure": {"cell": {"a": 11.988}, "sites": [["Ni", "24c", 0, 0.25, 0.25], ["B", "24d", 0.25, 0, 0], ["B", "32e", 0.0805, 0.0805, 0.0805], ["O", "8a", 0, 0, 0], ["O", "96h", 0.0182, 0.0984, 0.1803], ["Cl", "8b", 0.25, 0.25, 0.25]], "relaxed_in": "r²SCAN+U (U = 2.4 eV on Ni)", "starting_structure": "a calculated one from the Materials Cloud three-dimensional crystals database, as copied in the data set Massive Atomic Diversity", "slab": {"atoms": 144, "thickness_A": 18.0, "surface_cell": {"a": 8.48, "b": 8.48, "gamma": 90.0}}}, "ground_state": {"method": "r²SCAN+U", "program": "dft", "energy_above_hull_meV_per_atom": 13, "magnetic_order": "antiferromagnetic"}, "notes_on_the_results": {"notes": ["As cut, the slab has an electric field inside, from a polar cut or from charge that passes between its sides, and it wasn't relaxed. Another termination of this face needn't have one. Such a field tilts a slab's levels, and makes its energy depend on its thickness. So its figures are unreliable, and none is given as a value.", "The remaining notes are on the crystal's structure and ground state.", "The crystal lies 13 meV per atom above another structure of this formula, in space group Pca2_1."], "on_the_method": {"known_error": "None applies, since it gives no value."}}, "run_times": {"this_property": ["The learned potential PET-OMat, first guess at the structure, which DFT may not use (48 atoms): 13 s on 4 vCPUs (AMD EPYC).", "The learned potential PET-OMat, screening and relaxations of candidate slabs, 8 runs: from 7 s (at most 96 atoms) to 12 min (at most 200 atoms, 4 faces) on 16 vCPUs, summing to 36 min.", "r²SCAN+U relaxation in a fixed cell, 10 runs (spin-polarised): from 2.1 min (48 atoms, 36 k-points, 8 steps) to 55 min (144 atoms, 25 k-points, cell with vacuum, 9 steps) on 16 vCPUs, summing to 1.9 h.", "r²SCAN+U relaxation in a fixed cell, 3 runs (spin-polarised): from 11 min (48 atoms, 504 k-points, 9 steps) to 1.7 h (240 atoms, 15 k-points, cell with vacuum, 15 steps) on 32 vCPUs (Intel Xeon), summing to 2.1 h.", "r²SCAN+U single point, 23 runs (spin-polarised): from 28 s (48 atoms, 36 k-points) to 72 min (288 atoms, 6 k-points, cell with vacuum) on 16 vCPUs, summing to 6.6 h.", "r²SCAN+U single point, 5 runs (spin-polarised, cell with vacuum): from 25 min (240 atoms, 28 k-points) to 2.3 h (288 atoms, 21 k-points) on 32 vCPUs (Intel Xeon), summing to 6.8 h.", "r²SCAN+U single point with band energies, 3 runs (spin-polarised): from 10 s (48 atoms, 16 k-points, bands at 1 k-point) to 37 min (144 atoms, 49 k-points, bands at 20 k-points, cell with vacuum) on 16 vCPUs, summing to 49 min.", "r²SCAN+U single point with band energies (240 atoms, 28 k-points, bands at 17 k-points, spin-polarised, cell with vacuum): 44 min on 32 vCPUs (Intel Xeon).", "HSE06 single point (48 atoms, 16 k-points, spin-polarised): 42 s on 16 vCPUs (AMD EPYC).", "Together these used 465 vCPU-hours.", "These runs were for 8 cuts of its faces together."]}}